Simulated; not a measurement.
{"formula": "NaDy(SO4)2·H2O", "space_group": "P3_121", "property": "refractive index and optical absorption", "method": {"name": "r²SCAN by independent particles, moved to HSE06's gap, without excitons, local fields, phonons or spin–orbit coupling", "program": "our DFT code"}, "notes": ["The 4f electrons of Dy are held in the core, so every transition from or to them is missing, and the real crystal can absorb light below these onsets.", "The onsets share the error of HSE06's gap. In our tests on 19 crystals other than halides to which it gave over 6 eV, HSE06 missed the measured gap, mostly an edge of absorption, by 0.65 eV on average, and was usually too narrow.", "The remaining notes are on the crystal's structure and ground state.", "Dy is calculated as trivalent, with its 4f electrons held in the core, so their moment and levels are left out. Its PAW file is pslibrary's, regenerated with an added f projector that was set by agreement with VASP.", "The gap in r²SCAN is usually too narrow, but the 4f levels that are left out, above all Pr's and Tb's, can really lie inside a wide gap, and make the real one narrower still."], "values": {"refractive_index_at_long_wavelengths": 1.61, "electronic_permittivity": 2.59, "refractive_index_at_589_nm": 1.62, "refractive_index_at_589_nm_by_polarisation": {"across c": 1.61, "along c": 1.65}, "birefringence_at_long_wavelengths": 0.037, "birefringence_at_589_nm": 0.039, "abbe_number": 78, "onset_of_direct_absorption_at_1_per_μm_eV": 8.51, "onset_above_band_gap_eV": 0.63, "onset_of_direct_absorption_at_10_per_μm_eV": 8.67, "direct_absorption_at_589_nm_per_μm": 0, "efficiency_of_an_ideal_solar_cell_0.5_μm_thick_by_direct_absorption_percent": 0.0}, "structure": {"cell": {"a": 6.827, "c": 12.661}, "sites": [["Na", "3a", 0.4739, 0, "1/3"], ["Dy", "3b", 0.4374, 0, "5/6"], ["H", "6c", 0.0406, 0.9503, 0.5442], ["S", "6c", 0.0142, 0.4572, 0.4069], ["O", "3b", 0.089, 0, "5/6"], ["O", "6c", 0.1254, 0.3839, -0.0043], ["O", "6c", 0.1331, 0.6496, 0.3332], ["O", "6c", 0.1284, 0.6214, 0.8508], ["O", "6c", 0.1736, 0.4148, 0.4677]], "relaxed_in": "r²SCAN", "starting_structure": "a calculated one from the Materials Project"}, "ground_state": {"method": "r²SCAN", "program": "our DFT code", "energy_above_hull_meV_per_atom": 0, "magnetic_order_without_4f_moments": "none"}, "notes_on_the_results": {"notes": ["Every transition is moved up by 1.19 eV, which makes the least direct gap 7.88 eV, as in HSE06. That is also its band gap.", "The transition across r²SCAN's least direct gap, at Γ, is forbidden or nearly so: its Kane energy 2|p|²/m is under 0.01 eV. The first transition at that point whose mean Kane energy is 1 eV or more lies 0.88 eV higher.", "Direct absorption that is under 1 per μm, but can still matter in a thick piece, begins at the least direct gap of 7.88 eV.", "The polarisations' onsets lie close together: their spread, from where one reaches 1 per μm to where all do, is 0.07 eV.", "Up to 15 eV, the mean ε₂, smoothed, has peaks of 2.3 at 9.6 eV and 4.2 at 11.7 eV."], "on_the_method": {"known_error": "We have no test with 4f electrons held in the core, and in our tests on 54 other crystals with direct gaps over 1.2 eV, it missed the refractive index measured below the gap by 3% on average."}}, "run_times": {"this_property": ["Our DFT code, HSE06 single point with band energies (45 atoms, 18 k-points, bands at 3 k-points): 4.0 min on 16 vCPUs (AMD EPYC).", "Our DFT code, r²SCAN single point with independent-particle optics, 2 runs (45 atoms, 48 k-points): 28 s (1 k-point for the optics, 105 empty bands) and 8.9 min (148 empty bands) on 16 vCPUs (AMD EPYC).", "Together these used 3.6 vCPU-hours."]}}